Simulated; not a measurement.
{"step": "CH3CCC(CH3)O* → CH3CCCCH3* + O*", "face": "NiAl(110)", "about": "Part of a network of reactions for the thermal atomic layer deposition of NiAl on itself. The slab was cut from the crystal at rev-vdW-DF2's lattice (a = 2.881 Å), and is 6.2 Å thick, with its lowest 50% of atoms held and Al and Ni outermost. In rev-vdW-DF2 it had the lowest surface energy of 8 endings of 5 low-index faces that aren't polar, each in its smallest cell, at chemical potentials midway between those of the film's equilibria with its two neighbouring solids. In rev-vdW-DF2's tests of this slab with Cl, CO and an adatom, a finer k-mesh than the energies' moved an energy of adsorption by up to 0.02 eV (1.2%), a wider cell (where the site was the same) by 0.01 eV (1.1%), and more held layers by 0.04 eV (2.9%), where the percentages are of those energies' mean size.", "method": "Plane-wave PAW DFT in our DFT code. rev-vdW-DF2 made the structures and vibrations, from starts that learned potentials proposed, and r²SCAN+rVV10, optB88-vdW and RPBE are single points on those structures. optB88-vdW is close kin to rev-vdW-DF2, so their agreement shows little, and RPBE has no dispersion, so it binds large fragments too weakly. A star marks what is adsorbed. Each fragment is alone in its cell on a clean face, where a film that grows is crowded and rough. Energies are electronic, with no zero-point energy unless they say so. The slab is Al32Ni32, with its lowest 32 atoms held, in a cell of 0.94 nm² by 25 Å, with a dipole correction. Its k-mesh is 2×2 shifted for structures and 3×3 for energies, which are extrapolated from a Gaussian smearing of 0.2 eV. Each energy had a search for lower electronic states. rev-vdW-DF2's also tested for a magnet, and the other methods have spin only where it found one. Wavenumbers are with the slab held still, so by the reduced mass the stretch of a bond to one of its atoms is too low, by up to about half where that atom is much the lighter. Reactants and products are each at their lowest found, and apart, from runs that aren't among those timed here. Free molecules and solids were relaxed in rev-vdW-DF2 too, in cells and meshes of their own, and each method has one cutoff for them and the slab. Atoms count as bonded within 1.22 times the sum of their covalent radii plus 0.1 Å, and hollows of different stacking aren't told apart.", "search": "The learned potential PET-MAD began 18 scans and 40 guesses with the bonds half made, and refined the lowest, which it also tried at 24 other places. Another learned potential climbed from 32 copies of the lowest tops. DFT tried 1 of the lowest paths, and a lower one may exist. Moves between sites and conformers are taken to be faster than the step. One calculator jumped between all these structures, which is the likely cause of any warning on its trajectory's energy.", "known_errors": ["Against 15 barriers of small molecules on Ru, Rh, Ir and NiAl, derived from measurements (three are those of functionals that match molecular beams, one of them RPBE), the mean absolute error was 0.41 eV (46% of the mean size) in rev-vdW-DF2, 0.50 (55%) in r²SCAN+rVV10, 0.35 (39%) in optB88-vdW and 0.16 (18%) in RPBE. On average rev-vdW-DF2 put the 7 from the gas 0.56 eV (77%) too low, the 5 splittings on the surface 0.29 eV (31%) too low and the 3 recombinations 0.28 eV (22%) too high. In rev-vdW-DF2, 29 differences between them of over 0.2 eV (0.87 on average) were 58% off, and 86% had the right sign. So rev-vdW-DF2 missed our pass mark (0.2 eV and 25%, with differences under 50% off and 85% right in sign). RPBE met it. Trends between faces are barely tested. No measured case had a halogen, a precursor or a large ligand, or was on Mo or a silicide.", "A random 162 steps were searched again on PET-MAD alone, about three times as hard and from another seed. In rev-vdW-DF2 its top was over 0.1 eV lower (about 14% of a typical barrier) in 24, and that much higher in 11. Only 10 of the lower ones were converged saddles that lead to the products, and those were at most 0.5 eV lower.", "As a test of the program alone, VASP made r²SCAN+rVV10 single points on the same structures for 1099 steps of smaller fragments without spin. Its barriers differed from our DFT code's by a mean 0.004 eV (0.6% of their mean size), and by at most 0.03."], "outcome": "The top is a saddle that was converged on DFT's forces, with a negative curvature along its mode. DFT relaxations from its two sides gave the structures before and after it. Those could stop at 0.05 eV/Å, so either may be a shelf and no true minimum.", "top_above_the_reactants_eV": {"rev-vdW-DF2": 0.86, "r²SCAN+rVV10": 0.83, "optB88-vdW": 0.83, "RPBE": 1.11, "range": "0.28 eV, 31% of their mean size (0.03 eV without RPBE)"}, "top_above_the_free_molecule_eV": {"rev-vdW-DF2": -1.81, "r²SCAN+rVV10": -2.16, "optB88-vdW": -1.8, "RPBE": -0.15, "range": "2.01 eV, 136% of their mean size (0.36 eV without RPBE)", "signs": "agree"}, "reaction_energy_eV": {"rev-vdW-DF2": -0.28, "r²SCAN+rVV10": -0.34, "optB88-vdW": -0.36, "RPBE": -0.05, "range": "0.31 eV, 120% of their mean size (0.08 eV without RPBE)", "signs": "agree"}, "rates": {"about": "By transition-state theory, at kT/h over the highest in free energy of the top and the two sides, with no tunnelling, diffusion or count of equivalent paths. Where two fragments meet, a constant is per site, and is to be multiplied by both coverages. The adsorbate's atoms vibrate harmonically on a rigid slab, with imaginary modes and those under 50 cm⁻¹ raised to that, which understates the entropy of what is loosely bound.", "°C": [200, 300, 400], "forward": {"rev-vdW-DF2_zero_point_change_to_the_top_eV": -0.08, "rev-vdW-DF2_prefactor_over_the_top_at_300_°C_per_s": "2.8e+12", "log10_rate_constant_per_s": {"rev-vdW-DF2": [4.1, 5.6, 6.7], "r²SCAN+rVV10": [4.4, 5.9, 6.9], "optB88-vdW": [4.4, 5.8, 6.9], "RPBE": [1.4, 3.4, 4.8], "range": [3.0, 2.5, 2.1], "range_without_RPBE": [0.3, 0.3, 0.2]}}, "backward": {"rev-vdW-DF2_zero_point_change_to_the_top_eV": -0.03, "rev-vdW-DF2_prefactor_over_the_top_at_300_°C_per_s": "5.7e+12", "log10_rate_constant_per_s": {"rev-vdW-DF2": [0.9, 3.0, 4.5], "r²SCAN+rVV10": [0.6, 2.7, 4.3], "optB88-vdW": [0.4, 2.6, 4.1], "RPBE": [0.7, 2.8, 4.3], "range": [0.5, 0.4, 0.4], "range_without_RPBE": [0.5, 0.4, 0.4]}}, "from_the_gas": {"about": "Of an ideal gas that is trapped at every collision, and then either leaves or takes this step, on 15 sites a nm².", "collisions_per_site_and_s_at_10_Pa": [8900.0, 8100.0, 7500.0], "log10_chance_per_collision": {"rev-vdW-DF2": [0.0, 0.0, 0.0], "r²SCAN+rVV10": [0.0, 0.0, 0.0], "optB88-vdW": [0.0, 0.0, 0.0], "RPBE": [-5.5, -5.7, -5.9], "range": [5.5, 5.7, 5.9], "range_without_RPBE": [0.0, 0.0, 0.0]}}}, "in_rev-vdW-DF2": {"apart": {"CH3CCC(CH3)O*": "C to 1 Al and 2 Ni; C to 1 Al and 1 Ni; O to 1 Al", "CH3CCCCH3*": "C to 1 Al and 1 Ni (×2); C to 2 Al and 2 Ni", "O*": "O to 2 Al and 1 Ni"}, "along_the_path": {"before": {"eV_against_the_top_on_the_structures_mesh": -0.8, "parting_C7–O12_Å": 1.43, "bonded": "C to 2 Al and 1 Ni; C to 1 Al and 2 Ni; C to 1 Ni; O to 2 Al"}, "top": {"eV_against_the_top_on_the_structures_mesh": 0.0, "parting_C7–O12_Å": 2.04, "bonded": "C to 1 Al and 1 Ni; C to 2 Al and 2 Ni; C to 1 Ni; O to 2 Al"}, "after": {"eV_against_the_top_on_the_structures_mesh": -0.37, "parting_C7–O12_Å": 2.96, "bonded": "C to 2 Al and 1 Ni; C to 1 Al and 2 Ni; C to 1 Ni; O to 2 Al and 1 Ni"}}, "at_the_top": {"bonds_to_the_slab_Å": {"C5–Al(s)": [2.03], "C5–Ni(s)": [2.03], "C6–Ni(s)": [1.97, 2.08], "C6–Al(s)": [2.43, 2.52], "C7–Ni(s)": [1.91], "O12–Al(s)": [1.83, 1.85]}, "own_bonds_Å": {"C1–C5": 1.51, "C5–C6": 1.43, "C6–C7": 1.37, "C7–C8": 1.48}, "bader_charge_e": -2.55, "bader_charges_e": {"C1": 0.04, "C5": -0.75, "C6": -0.5, "C7": -0.1, "C8": 0.07, "O12": -1.43}, "work_function_eV": {"clean": 4.89, "with_it": 4.08}, "d_band_centre_of_the_bonded_atoms_when_clean_eV": -1.53, "largest_move_of_a_slab_atom_Å": 0.26, "wavenumbers_cm-1": "354i 108 130 136 157 175 195 225 282 310 360 394 421 459 483 600 748 943 970 982 1023 1049 1191 1338 1347 1398 1418 1422 1424 1466 2907 2911 2962 2980 2983 3018", "structure_Å": "C1 0.00 0.00 2.82; H2 -0.23 1.08 2.82; H3 1.03 -0.13 3.19; H4 -0.68 -0.48 3.55; C5 -0.19 -0.62 1.46; C6 0.16 -1.98 1.20; C7 -0.19 -3.22 1.67; C8 -0.56 -3.75 3.00; H9 -0.94 -4.78 2.94; H10 -1.38 -3.12 3.40; H11 0.29 -3.71 3.70; O12 1.28 -4.52 1.12; Al(s) -1.65 -0.66 0.06; Ni(s) 1.17 -0.81 -0.03; Al(s) 1.91 -3.19 0.03; Ni(s) -0.93 -3.18 -0.09; Al(s) 0.13 -5.47 0.03"}}, "notes": ["No barrier was sought between the gas and its adsorbed state."], "run_times": ["a search for a fragment's poses with the learned potential PET-MAD (76 atoms): 498 s on 16 vCPUs (AMD EPYC).", "a search for a step's saddles with the learned potential PET-MAD (76 atoms): 665 s on 16 vCPUs (AMD EPYC).", "rev-vdW-DF2 search for a saddle and its ends in our DFT code, with the learned potential PET-MAD choosing the steps (76 atoms): 346 s on 16 vCPUs (AMD EPYC).", "rev-vdW-DF2 relaxation of a slab in our DFT code (64 atoms): 23 s on 16 vCPUs (AMD EPYC).", "rev-vdW-DF2 single point on a slab in our DFT code, with a search for lower electronic states, 3 runs (64 to 76 atoms): 12 to 305 s each on 16 vCPUs (AMD EPYC).", "r²SCAN+rVV10 single point on a slab in our DFT code, with a search for lower electronic states, 2 runs (64 to 76 atoms): 68 to 131 s each on 16 vCPUs (AMD EPYC).", "optB88-vdW single point on a slab in our DFT code, with a search for lower electronic states, 2 runs (64 to 76 atoms): 25 to 52 s each on 16 vCPUs (AMD EPYC).", "RPBE single point on a slab in our DFT code, with a search for lower electronic states, 2 runs (64 to 76 atoms): 17 to 36 s each on 16 vCPUs (AMD EPYC).", "searches for saddles and their ends with a learned potential, and not DFT (76 atoms): 8 s on one shared H100.", "rev-vdW-DF2 force constants of an adsorbate by finite differences in our DFT code, 2 runs (76 atoms): 533 to 591 s each on 16 vCPUs (AMD EPYC)."]}